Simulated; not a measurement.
{"formula": "Hf4Ir7Si6", "space_group": "Im-3m", "property": "orbital make-up of the electronic states", "method": {"name": "r²SCAN, with Löwdin's projections of the states", "program": "our DFT code", "known_error": "In our tests on 61 crystals, our DFT code and VASP agreed within 0.05 eV on a centre and 1 point on a share nine times in ten, but another choice of orbitals often changes a share by 10 to 60% of itself, and typically moves a centre by 0.1 eV, or by 0.3 for an early metal's d and 0.7 for a metal's p."}, "notes": ["Our DFT code projects the states on free atoms' orbitals, made orthogonal by Löwdin's method, and our own script averages over energy, so counts and shares are approximate.", "A shell's centre is the mean energy of the middle 80% of its filled states, over all its element's atoms, and its marks are the means around their 10% and 90% points. Its count includes its share of the bonds, so a formally empty shell has one too.", "Energies are from the Fermi level, and states are counted down to −12 eV, or −17 for Hf 5d and Si 3p. A shell may have gaps between its marks, so its centre is a mean and needn't be a level. Weight in a distant band can pull a mark far out, and the centre too.", "Densities of states are of both spins, and are converged to about 5%, except beside narrow peaks and in dips. Those at the Fermi level are averaged over about 0.1 eV, so beside a steep edge they take in its tail.", "The rest of the states lies in shells that aren't named, such as most elements' outer s, or in no orbital, as between the atoms. Most metals' empty p shells aren't projected on, so their neighbours' counts and shares take in part of that weight.", "These states are calculated without spin–orbit coupling, which would split Hf 5d and Ir 5d."], "structure": {"cell": {"a": 8.032}, "sites": [["Hf", "8c", 0.25, 0.25, 0.25], ["Ir", "2a", 0, 0, 0], ["Ir", "12d", 0.25, 0, 0.5], ["Si", "12e", 0.3193, 0, 0]], "relaxed_in": "r²SCAN", "starting_structure": "a calculated one from the Alexandria database"}, "values": {"filled_shells": {"Hf 5d": {"electrons_per_atom": 3.1, "centre_eV": -4.27, "lower_mark_eV": -8.4, "upper_mark_eV": -1.3}, "Ir 5d": {"electrons_per_atom": 8.0, "centre_eV": -4.4, "lower_mark_eV": -7.1, "upper_mark_eV": -2.0}, "Si 3p": {"electrons_per_atom": 2.9, "centre_eV": -5.21, "lower_mark_eV": -8.5, "upper_mark_eV": -2.1}}, "states_at_the_fermi_level_per_eV_per_atom": 0.2, "mean_states_per_eV_per_atom_in_ranges_from_the_fermi_level": {"−1.5 to 0 eV": 0.23, "−0.3 to 0 eV": 0.14, "0 to 0.3 eV": 0.32, "0 to 1.5 eV": 0.67}, "shares_at_the_fermi_level_percent": {"Ir 5d": 41, "Hf 5d": 37, "Si 3p": 14, "the rest": 8}, "states_at_the_fermi_level_per_eV_per_atom_of_its_element": {"Hf 5d": 0.31, "Ir 5d": 0.2, "Si 3p": 0.079}}, "ground_state": {"method": "r²SCAN", "program": "our DFT code", "energy_above_hull_meV_per_atom": 0, "magnetic_order": "none"}, "notes_on_the_results": {"notes": ["Within 1.5 eV of the Fermi level the density of states, per eV and atom and averaged over about 0.1 eV, is highest (1.40) at +0.90 eV. It stays above half of that from +0.73 to +1.08 eV. Unaveraged, it is under 0.002, as in a gap or a very light band, from about −0.99 to −0.59 eV."]}, "run_times": {"this_property": ["Our DFT code, r²SCAN single point with density of states (17 atoms, 6×6×6 k-mesh, 12×12×12 k-mesh for the density of states): 20 s on 16 vCPUs (AMD EPYC)."]}}